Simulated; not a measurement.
{"formula": "Pd6CuAl", "space_group": "P4/mmm", "property": "plasma frequency and Fermi velocity", "method": {"name": "r²SCAN", "program": "The DFT code and BoltzTraP2 26.3.1", "known_error": "In our tests on 28 metals, its plasma frequencies missed the measured ones by 13% in the median and were mostly too high, most of all in the magnets Fe and FeSn, at 1.7 and 2.6 times the measured."}, "notes": ["BoltzTraP2 interpolated the bands from 2873 irreducible k-points. The sums over the Fermi surface are at 300 K, without spin–orbit coupling. The plasma frequency is Drude's, unscreened. All electrons are taken to have one mean free path λ, which isn't calculated. Correlations that make electrons heavier are left out."], "values": {"plasma_frequency_eV": 5.8, "rms_fermi_velocity_1e5_m_per_s": 4.47, "resistivity_times_mean_free_path_1e-16_ohm_m2": 7.87, "lowest_plasma_frequency_eV": 5.78, "highest_plasma_frequency_eV": 5.81, "resistivity_times_mean_free_path_along_best_axis_1e-16_ohm_m2": 7.83, "resistivity_times_mean_free_path_along_worst_axis_1e-16_ohm_m2": 7.93}, "structure": {"cell": {"a": 5.458, "c": 3.848}, "sites": [["Pd", "2e", 0, 0.5, 0.5], ["Pd", "4j", 0.251, 0.251, 0], ["Cu", "1b", 0, 0, 0.5], ["Al", "1d", 0.5, 0.5, 0.5]], "relaxed_in": "r²SCAN", "starting_structure": "a calculated one from the Alexandria database"}, "ground_state": {"method": "r²SCAN", "program": "dft", "energy_above_hull_meV_per_atom": 52, "magnetic_order": "none"}, "notes_on_the_results": {"notes": ["The plasma frequency is 5.81 eV in the ab plane and 5.78 along c, with a root mean square of 5.80. On their own k-mesh, these sums have 0.92 states per eV and atom at the Fermi level.", "The resistivity times λ is 7.83 × 10⁻¹⁶ Ω m² in the ab plane and 7.93 along c, with a harmonic mean of 7.87."]}, "run_times": {"this_property": ["r²SCAN single point with band energies, 2 runs (8 atoms, 350 k-points): 12 s (bands at 80 k-points) and 13 s (bands at 180 k-points) on 4 vCPUs (AMD EPYC).", "r²SCAN single point with band energies, 10 runs (8 atoms, 350 k-points): from 6 s (bands at 540 k-points) to 18 s (bands at 958 k-points) on 16 vCPUs (AMD EPYC), summing to 1.9 min.", "BoltzTraP2, band interpolation and Boltzmann transport, 5 runs (8 atoms, 8 bands): from 11 s (80 irreducible k-points) to 79 s (2,873 irreducible k-points) on 4 vCPUs (AMD EPYC), summing to 2.2 min.", "Together these used 41 vCPU-minutes."]}}